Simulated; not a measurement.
{"formula": "Ni5Ir", "space_group": "Amm2", "property": "relaxed structure and formation energy", "method": {"name": "r²SCAN", "program": "dft", "known_error": "On magnetic metals in our tests, it missed measured formation enthalpies by 0.08 eV per atom and volumes by 2% on average. Its competing phases and elements may have used any of our builds. Put on one zero, their energies agreed within 0.13 meV per atom in nine of ten, but about one magnetic run in fifty ended in another state."}, "notes": ["A learned potential took the relaxation's first steps, and DFT finished it. No distortion of lower symmetry was looked for, except any that an order of spins or orbitals brings, so the crystal may be unstable against one.", "The values with spin–orbit coupling rest on a further run, with no atom moved and the spins started along c. All the others leave it out.", "The hull is built from a list of measured and predicted phases of these elements, in the same method. Most of those were relaxed by a learned potential and then loosely by DFT, which in a few left the potential's cell as it was.", "In our tests the cohesive energies of 22 transition metals missed by 0.4 eV per atom on average, and a compound carries its elements' errors in proportion.", "The states at the Fermi level are averaged over about 0.1 eV.", "A label such as Ni1 counts that element's sites, in the structure's order.", "The formation energy is relative to ferromagnetic fcc Ni and fcc Ir.", "The magnetic orders were compared without spin–orbit coupling, which is strong on Ir, and can change which is lowest.", "r²SCAN can give a metal moments that are too large, or that the real one lacks, and can choose the wrong order."], "structure": {"cell": {"a": 4.107, "b": 2.55, "c": 12.996}, "sites": [["Ni", "2a", 0, 0, 0], ["Ni", "2a", 0, 0, 0.3245], ["Ni", "2a", 0, 0, 0.6598], ["Ni", "2b", 0.5, 0, 0.2161], ["Ni", "2b", 0.5, 0, 0.5548], ["Ir", "2b", 0.5, 0, 0.885]], "relaxed_in": "r²SCAN", "before_relaxation": {"source": "a calculated one from the Alexandria database", "space_group": "Amm2", "cell": {"a": 4.143, "b": 2.588, "c": 13.07}, "sites": [["Ni", "2a", 0, 0, 0], ["Ni", "2a", 0, 0, 0.3267], ["Ni", "2a", 0, 0, 0.6623], ["Ni", "2b", 0.5, 0, 0.215], ["Ni", "2b", 0.5, 0, 0.5535], ["Ir", "2b", 0.5, 0, 0.8844]]}}, "values": {"formation_energy_eV_per_atom": 0.054, "energy_above_hull_meV_per_atom": 61, "cohesive_energy_eV_per_atom": 5.01, "band_gap_eV": 0.0, "states_at_fermi_level_per_eV_per_atom": 1.26, "unenhanced_sommerfeld_coefficient_mJ_per_K2_per_mol_of_atoms": 2.96, "density_g_per_cm3": 11.85, "volume_Å3_per_atom": 11.35, "magnetic_order": "ferromagnetic", "kind_of_order_is_decided_in_this_method": true, "net_moment_μB_per_formula_unit": 4.52, "formation_energy_with_spin_orbit_eV_per_atom": 0.048, "band_gap_with_spin_orbit_eV": 0.0, "states_at_fermi_level_with_spin_orbit_per_eV_per_atom": 1.31, "dimensions_of_bonding": 3, "is_polar": true, "nearest_neighbours_Å": {"Ni–Ni": 2.44, "Ni–Ir": 2.54}, "neighbours": {"Ni1": "10 Ni at 2.44 to 2.61 Å and 2 Ir at 2.54 Å [anticuboctahedron]", "Ni2": "8 Ni (4 at 2.49, 2 at 2.55 and 2 at 2.61 Å) and 4 Ir at 2.54 Å [anticuboctahedron]", "Ni3": "12 Ni at 2.44 to 2.55 Å [anticuboctahedron]", "Ni4": "10 Ni at 2.45 to 2.55 Å and 2 Ir at 2.54 Å [anticuboctahedron]", "Ni5": "10 Ni at 2.45 to 2.55 Å and 2 Ir at 2.55 Å [anticuboctahedron]", "Ir": "10 Ni (8 at 2.54 and 2 at 2.55 Å) and 2 Ir at 2.55 Å [anticuboctahedron]"}, "lowest_mixture_of_other_formulas": [{"formula": "Ni", "share_of_atoms": 0.667}, {"formula": "NiIr", "space_group": "I4_1/amd", "share_of_atoms": 0.333, "formation_energy_eV_per_atom": -0.021, "structure_is_from": "Alexandria"}], "energy_above_that_mixture_meV_per_atom": 61}, "notes_on_the_results": {"notes": ["Another structure of this formula, one from Alexandria in space group C2/m, lies 46 meV per atom below the crystal. That structure has a formation energy of 0.008 eV per atom and 11.3 Å³ per atom, and is listed with 6 atoms in its primitive cell. On its own mesh of k-points, that structure's gap is zero in r²SCAN."]}, "run_times": {"relaxation_and_ground_state": ["The learned potential PET-OMat, first guess at the structure, which DFT may not use (6 atoms): 10 s on 4 vCPUs (AMD EPYC).", "r²SCAN single point, 16 runs (6 atoms): from 19 s (450 k-points, light settings) to 3.0 min (1,280 k-points, spin-polarised) on 4 vCPUs (Intel Xeon), summing to 12 min.", "r²SCAN relaxation, 2 runs (6 atoms, spin-polarised): 20 s (560 k-points, 5 steps) and 42 s (1,280 k-points, 4 steps) on 16 vCPUs (Intel Xeon).", "r²SCAN relaxation (6 atoms, 560 k-points, 6 steps): 41 s on 4 vCPUs (Intel Xeon).", "r²SCAN single point with band energies (6 atoms, 1,280 k-points, bands at 518 k-points, spin-polarised): 58 s on 16 vCPUs (Intel Xeon).", "r²SCAN single point with density of states (6 atoms, 288 k-points, 2,304-point k-mesh for the density of states, spin-polarised): 11 s on 16 vCPUs (AMD EPYC).", "r²SCAN+SOC single point with density of states (6 atoms, 288 k-points, 2,304-point k-mesh for the density of states): 26 s on 16 vCPUs (AMD EPYC).", "Together these used 93 vCPU-minutes."]}}